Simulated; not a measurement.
{"formula": "Rb4BeSb2", "space_group": "R-3m", "property": "effective masses", "method": {"name": "r²SCAN+rVV10 without spin–orbit coupling or phonons, as the bare bands' conductivity masses, averaged over each edge's carriers at 300 K", "program": "The DFT code and BoltzTraP2 26.3.1", "known_error": "We have no test on bands as narrow as its holes', whose masses depend strongly on the functional, and whose real carriers often hop as small polarons, while in our tests the electrons' masses of 12 semiconductors were 8% off HSE06's."}, "notes": ["A carrier's mass is the harmonic mean over directions.", "The distance to the next band is the least at one k-point, among the states within 0.1 eV of the edge.", "Spin–orbit coupling on its heavy atoms can change the masses markedly.", "Coordinates of k are in the reciprocal axes of the conventional cell.", "The remaining notes are on the crystal's structure and ground state.", "The gap in r²SCAN+rVV10 is typically 20 to 30% too narrow, by our tests."], "caution": "Some of these results are doubtful; see the notes after them.", "values": {"electron_mass_mₑ": 0.29, "electron_density_of_states_mass_mₑ": 0.28, "effective_density_of_conduction_states_at_300_K_per_cm3": 3.8e+18, "conduction_bottom_at": "Γ", "distance_to_the_next_conduction_band_eV": 1.23, "hole_mass_mₑ": 3.3, "hole_masses_by_direction_mₑ": {"in the ab plane": 2.6, "along c": 6.0}, "hole_density_of_states_mass_mₑ": 8.3, "effective_density_of_valence_states_at_300_K_per_cm3": 6e+20, "valence_top_at": "zone-boundary point k = (0.5, 0, 0.5)", "distance_to_the_next_valence_band_eV": 0.0}, "structure": {"cell": {"a": 6.128, "c": 28.502}, "sites": [["Rb", "6c", 0, 0, 0.208], ["Rb", "6c", 0, 0, 0.3686], ["Be", "3a", 0, 0, 0], ["Sb", "6c", 0, 0, 0.0796]], "relaxed_in": "r²SCAN+rVV10", "starting_structure": "a calculated one from the Open Quantum Materials Database"}, "ground_state": {"method": "r²SCAN+rVV10", "program": "dft", "energy_above_hull_meV_per_atom": 0, "magnetic_order": "none"}, "notes_on_the_results": {"notes": ["With spin–orbit coupling the valence top is at Γ, so the holes' masses may differ from these."]}, "run_times": {"this_property": ["r²SCAN+rVV10 single point with band energies, 2 runs (7 atoms, 32 k-points): 8 s (bands at 28 k-points) and 12 s (bands at 34 k-points) on 4 vCPUs.", "r²SCAN+rVV10 single point with band energies, 4 runs (7 atoms, 32 k-points): from 7 s (bands at 176 k-points) to 10 s (bands at 320 k-points) on 16 vCPUs (AMD EPYC), summing to 34 s.", "BoltzTraP2, band interpolation and Boltzmann transport (7 atoms, 3 bands, 377 irreducible k-points): 9 s on 4 vCPUs (Intel Xeon).", "Together these used 11 vCPU-minutes."]}}